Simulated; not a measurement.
{"formula": "Co2Pd4As3", "space_group": "Amm2", "property": "relaxed structure and formation energy", "method": {"name": "r²SCAN", "program": "dft", "known_error": "On compounds other than oxides and halides in our tests, it missed measured formation enthalpies by 0.06 eV per atom and volumes by 1.6% on average. Its competing phases and elements may have used any of our builds. Put on one zero, their energies agreed within 0.13 meV per atom in nine of ten, but about one magnetic run in fifty ended in another state."}, "notes": ["A learned potential took the relaxation's first steps, and DFT finished it. No distortion of lower symmetry was looked for, except any that an order of spins or orbitals brings, so the crystal may be unstable against one.", "The hull is built from a list of measured and predicted phases of these elements, in the same method. Most of those were relaxed by a learned potential and then loosely by DFT, which in a few left the potential's cell as it was.", "In our tests the cohesive energies of 22 transition metals missed by 0.4 eV per atom on average, and a compound carries its elements' errors in proportion.", "The states at the Fermi level are averaged over about 0.1 eV.", "A label such as Pd1 counts that element's sites, in the structure's order.", "Our list of phases has no other structure of this formula, so none was compared.", "r²SCAN puts the magnetic metals Cr, Fe and Co too low in energy beside many of their compounds, so one that has been made can seem unstable, most of all where that element is among its competing phases. In our tests, the formation energies of CoSb, Co₂P, Zr₂Co, HfCo₂, FeGe, FeSi and Cr₃Si lay about 0.1 to 0.2 eV per atom above measured ones, but those of Pt's alloys with Cr or Fe (CrPt₃, FePt, FePt₃ and Fe₃Pt) lay about as far below."], "structure": {"cell": {"a": 3.687, "b": 10.706, "c": 6.424}, "sites": [["Co", "4d", 0, 0.1291, 0], ["Pd", "2a", 0, 0, 0.3891], ["Pd", "2b", 0.5, 0, 0.7251], ["Pd", "4e", 0.5, 0.1994, 0.3347], ["As", "2b", 0.5, 0, 0.1056], ["As", "4d", 0, 0.1751, 0.6469]], "relaxed_in": "r²SCAN", "before_relaxation": {"source": "a calculated one, made by putting other elements into a structure from the Materials Project or the Crystallography Open Database and relaxing it with the learned potential PET-OMat", "space_group": "Amm2", "cell": {"a": 3.739, "b": 10.748, "c": 6.464}, "sites": [["Co", "4d", 0, 0.1279, 0], ["Pd", "2a", 0, 0, 0.389], ["Pd", "2b", 0.5, 0, 0.7269], ["Pd", "4e", 0.5, 0.2007, 0.3309], ["As", "2b", 0.5, 0, 0.1085], ["As", "4d", 0, 0.1745, 0.6452]]}}, "values": {"formation_energy_eV_per_atom": -0.262, "energy_above_hull_meV_per_atom": 49, "cohesive_energy_eV_per_atom": 4.09, "band_gap_eV": 0.0, "states_at_fermi_level_per_eV_per_atom": 0.32, "unenhanced_sommerfeld_coefficient_mJ_per_K2_per_mol_of_atoms": 0.75, "density_g_per_cm3": 10.06, "volume_Å3_per_atom": 14.09, "magnetic_order": "none", "dimensions_of_bonding": 3, "is_polar": true, "nearest_neighbours_Å": {"Co–As": 2.3, "Pd–As": 2.44}, "neighbours": {"Co": "4 As (1 at 2.30, 1 at 2.32 and 2 at 2.40 Å), 1 Co at 2.76 Å and 7 Pd at 2.81 to 2.93 Å [CoAs₄ tetrahedron, angles 100 to 114°]", "Pd1": "4 As (2 at 2.50 and 2 at 2.59 Å), 6 Pd at 2.84 Å and 2 Co at 2.86 Å [PdAs₄ tetrahedron, angles 91 to 118°]", "Pd2": "5 As (1 at 2.44 and 4 at 2.68 Å), 2 Pd at 2.84 Å and 4 Co at 2.90 Å", "Pd3": "5 As (2 at 2.58, 1 at 2.59 and 2 at 2.74 Å), 4 Co (2 at 2.81 and 2 at 2.93 Å) and 2 Pd at 2.84 Å", "As1": "4 Co at 2.40 Å and 5 Pd (1 at 2.44 and 4 at 2.59 Å) [AsCo₄Pd₅ tricapped trigonal prism]", "As2": "2 Co at 2.30 and 2.32 Å and 7 Pd at 2.50 to 2.74 Å [AsCo₂Pd₇ tricapped trigonal prism]"}, "lowest_mixture_of_other_formulas": [{"formula": "CoPdAs", "space_group": "P4/nmm", "share_of_atoms": 0.619, "formation_energy_eV_per_atom": -0.279, "structure_is_by_analogy": true}, {"formula": "Pd5As2", "space_group": "P6_3", "share_of_atoms": 0.333, "formation_energy_eV_per_atom": -0.376, "structure_is_by_analogy": true}, {"formula": "CoAs2", "space_group": "P2_1/c", "share_of_atoms": 0.048, "formation_energy_eV_per_atom": -0.277, "structure_is_from": "the Materials Project"}], "energy_above_that_mixture_meV_per_atom": 49}, "notes_on_the_results": {"notes": ["Through its 4 As, Co shares edges with 1 Co and 7 Pd, and corners with 6 Co (Co–As–Co 100 to 147°) and 10 Pd. Through its 4 As, Pd1 shares edges with 2 Co and 6 Pd, and corners with 8 Co and 8 Pd (Pd–As–Pd 91 to 135°). Through their 5 As, Pd2 and Pd3 each share edges with 4 Co and 8 Pd, and corners with 4 Co and 12 Pd (Pd–As–Pd 111 to 141°).", "The formation energy is relative to ferromagnetic fcc Co (lower in r²SCAN than its usual form), fcc Pd (ferromagnetic in r²SCAN, unlike the real metal; the moments lower that metal by about 10 meV per Pd atom) and black As (not its usual form).", "No lower state came from starting with parallel or opposed spins."]}, "run_times": {"relaxation_and_ground_state": ["The learned potential PET-OMat, first guess at the structure, which DFT may not use (9 atoms): 10 s on 4 vCPUs (AMD EPYC).", "r²SCAN single point, 7 runs (9 atoms): from 19 s (336 k-points, light settings) to 39 s (704 k-points) on 4 vCPUs (AMD EPYC), summing to 3.4 min.", "r²SCAN single point, 5 runs (spin-polarised, light settings): from 18 s (9 atoms, 336 k-points) to 44 s (18 atoms, 168 k-points) on 16 vCPUs (AMD EPYC), summing to 2.5 min.", "r²SCAN relaxation (9 atoms, 300 k-points, 5 steps): 14 s on 16 vCPUs (AMD EPYC).", "r²SCAN single point with band energies (9 atoms, 336 k-points, bands at 281 k-points): 22 s on 16 vCPUs (AMD EPYC).", "Together these used 64 vCPU-minutes."]}}